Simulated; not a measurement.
{"formula": "Sr4AgF10", "space_group": "R-3m", "property": "surface energy and band edges", "of": {"face": "(1 0 -1 1)", "termination": "F, with F at 1.07 Å, Sr at 1.25 Å, F at 1.43 Å, F at 2.49 Å, Sr at 2.68 Å, F at 2.86 Å and Ag at 3.39 Å beneath it as cut"}, "method": {"name": "r²SCAN on a slab", "program": "dft"}, "notes": ["The cut isn't flat, but goes round some atoms.", "The cut breaks 12.1 Sr–F (2.51 to 2.52 Å) and 9.1 Ag–F (2.13 to 2.45 Å) bonds per nm², for the two new faces together.", "The slab is bare and stoichiometric. A learned potential (PET-OMat) chose its cut and starting positions, from which r²SCAN relaxed it, with its middle held.", "The remaining notes are on the crystal's structure and ground state.", "r²SCAN can choose the wrong magnetic order, or give one to a crystal that really has none."], "caution": "Some of these results are doubtful; see the notes after them.", "values": {"surface_energy_J_per_m2": null, "ionisation_energy_eV": null, "electron_affinity_eV": null}, "structure": {"cell": {"a": 4.109, "c": 47.955}, "sites": [["Ag", "3a", 0, 0, 0], ["Sr", "6c", 0, 0, 0.2014], ["Sr", "6c", 0, 0, 0.3954], ["F", "6c", 0, 0, 0.0443], ["F", "6c", 0, 0, 0.1492], ["F", "6c", 0, 0, 0.2538], ["F", "6c", 0, 0, 0.3462], ["F", "6c", 0, 0, 0.4481]], "relaxed_in": "r²SCAN", "starting_structure": "a calculated one from the Alexandria database", "slab": {"atoms": 90, "thickness_A": 21.3, "surface_cell": {"a": 4.11, "b": 16.16, "gamma": 97.3}}}, "ground_state": {"method": "r²SCAN", "program": "dft", "energy_above_hull_meV_per_atom": 47, "magnetic_order": "ferromagnetic", "kind_of_order_is_decided_in_this_method": false}, "notes_on_the_results": {"notes": ["More than 3.5 Å below the face, neighbouring atoms move 1.6 Å against each other as the slab relaxes, so it may no longer be a piece of this crystal. So its figures are unreliable, and none is given as a value.", "The remaining notes are on the crystal's structure and ground state.", "The magnetic order is undecided, since the lowest states are too close to rank with confidence.", "Without a U, the gap in r²SCAN of a compound with moments on an open d shell can be several times too narrow."], "on_the_method": {"known_error": "None applies, since it gives no value."}}, "run_times": {"this_property": ["The learned potential PET-OMat, first guess at the structure, which DFT may not use (15 atoms): 12 s on 4 vCPUs (AMD EPYC).", "The learned potential PET-OMat, screening and relaxations of candidate slabs, 5 runs: from 73 s (at most 96 atoms, 1 face) to 6.9 min (at most 96 atoms, 13 faces) on 16 vCPUs (AMD EPYC), summing to 16 min.", "r²SCAN relaxation in a fixed cell, 10 runs (spin-polarised, cell with vacuum): from 78 s (60 atoms, 12 k-points, 6 steps) to 27 min (90 atoms, 27 k-points, 17 steps) on 16 vCPUs, summing to 66 min.", "r²SCAN single point, 15 runs (spin-polarised): from 17 s (15 atoms, 154 k-points) to 23 min (90 atoms, 56 k-points, cell with vacuum) on 16 vCPUs, summing to 76 min.", "r²SCAN single point (15 atoms, 154 k-points, spin-polarised): 70 s on 4 vCPUs (Intel Xeon).", "r²SCAN single point with band energies, 2 runs (90 atoms, spin-polarised, cell with vacuum): 4.2 min (14 k-points, bands at 24 k-points) and 13 min (42 k-points, bands at 15 k-points) on 16 vCPUs (AMD EPYC).", "r²SCAN single point with band energies, 2 runs (15 atoms, bands at 1 k-point, spin-polarised): 17 s (49 k-points) and 21 s (100 k-points) on 4 vCPUs (Intel Xeon).", "HSE06 single point with band energies (15 atoms, 49 k-points, bands at 2 k-points, spin-polarised): 33 s on 16 vCPUs (AMD EPYC).", "HSE06 single point, 2 runs (60 atoms, spin-polarised, cell with vacuum): 5.5 min (4 k-points) and 8.3 min (10 k-points) on 16 vCPUs.", "Together these used 51 vCPU-hours.", "These runs were for 4 cuts of its faces together."]}}